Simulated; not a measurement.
{"formula": "Nd2TiO5", "space_group": "Pnma", "property": "infrared spectrum", "method": {"name": "r²SCAN, from the harmonic vibrations at Γ and the Born charges", "program": "our DFT code", "known_error": "In our tests of r²SCAN on 200 measured infrared and Raman lines of 41 crystals, half of the frequencies were within 1.6% and nine in ten within 7%, soft ones worst, but no intensity was compared with a measurement; none of those tests used our PAW files with 4f in the core."}, "notes": ["By symmetry, the optical modes are 16Ag + 8B1g + 16B2g + 8B3g, seen in Raman spectra alone; 15B1u + 7B2u + 15B3u, seen in infrared spectra alone; and 8Au, seen in neither.", "Only a few kinds of bond are examined in naming a mode's motion, so it may also stretch others.", "The lines are at their harmonic, transverse frequencies. Stability away from Γ wasn't calculated. Intensities are areas, averaged over directions and for a mole of the formula as it's written. A relative one has the largest as 100, and is null where symmetry forbids the line. Brackets give the direction of the field that is absorbed. Only the main shares of the kinetic energy are given.", "The remaining notes are on the crystal's structure and ground state.", "Nd is calculated as trivalent, with its 4f electrons held in the core, so their moment and levels are left out. Its PAW file is pslibrary's, regenerated with an added f projector that was set by agreement with VASP.", "The gap in r²SCAN is usually too narrow, but the 4f levels that are left out, above all Pr's and Tb's, can really lie inside a wide gap, and make the real one narrower still."], "structure": {"cell": {"a": 10.756, "b": 3.841, "c": 11.484}, "sites": [["Nd", "4c", 0.1056, 0.25, 0.2198], ["Nd", "4c", 0.1379, 0.25, 0.556], ["Ti", "4c", 0.1828, 0.25, 0.8757], ["O", "4c", 0.0223, 0.25, 0.841], ["O", "4c", 0.223, 0.25, 0.0355], ["O", "4c", 0.2644, 0.25, 0.3784], ["O", "4c", 0.2667, 0.25, 0.7299], ["O", "4c", 0.4913, 0.25, 0.1039]], "relaxed_in": "r²SCAN", "starting_structure": "a measured one from the Crystallography Open Database"}, "values": {"infrared_active_lines": 37, "strongest_line_cm-1": 270, "its_intensity_km_per_mol": 1736, "total_intensity_km_per_mol": 8410, "highest_polar_longitudinal_frequency_cm-1": 868, "lines": [{"frequency_cm-1": 64, "symmetry": "B2g", "relative_intensity": null, "raman_active": true, "kinetic_energy": "Nd 68%, O 25%"}, {"frequency_cm-1": 72, "symmetry": "Ag", "relative_intensity": null, "raman_active": true, "kinetic_energy": "Nd 60%, Ti 20%, O 20%"}, {"frequency_cm-1": 79, "symmetry": "Ag", "relative_intensity": null, "raman_active": true, "kinetic_energy": "Nd 79%"}, {"frequency_cm-1": 83, "symmetry": "B1g", "relative_intensity": null, "raman_active": true, "kinetic_energy": "Nd 64%, Ti 24%"}, {"frequency_cm-1": 85, "symmetry": "Au", "relative_intensity": null, "raman_active": false, "kinetic_energy": "Nd 87%"}, {"frequency_cm-1": 88, "symmetry": "B3g", "relative_intensity": null, "raman_active": true, "kinetic_energy": "Nd 86%"}, {"frequency_cm-1": 90, "symmetry": "B1u (∥ c)", "relative_intensity": 0, "raman_active": false, "kinetic_energy": "Nd 85%"}, {"frequency_cm-1": 97, "symmetry": "B3u (∥ a)", "relative_intensity": 0, "raman_active": false, "kinetic_energy": "Nd 91%"}, {"frequency_cm-1": 103, "symmetry": "Au", "relative_intensity": null, "raman_active": false, "kinetic_energy": "Nd 88%"}, {"frequency_cm-1": 105, "symmetry": "Ag", "relative_intensity": null, "raman_active": true, "kinetic_energy": "Nd 89%"}, {"frequency_cm-1": 109, "symmetry": "B1g", "relative_intensity": null, "raman_active": true, "kinetic_energy": "Nd 94%"}, {"frequency_cm-1": 110, "symmetry": "B3g", "relative_intensity": null, "raman_active": true, "kinetic_energy": "Nd 75%, Ti 19%"}, {"frequency_cm-1": 111, "symmetry": "B2u (∥ b)", "relative_intensity": 0, "raman_active": false, "kinetic_energy": "Nd 88%"}, {"frequency_cm-1": 111, "symmetry": "B3u (∥ a)", "relative_intensity": 0, "raman_active": false, "kinetic_energy": "Nd 62%, O 26%"}, {"frequency_cm-1": 114, "symmetry": "B1u (∥ c)", "relative_intensity": 1, "raman_active": false, "kinetic_energy": "Nd 62%, O 30%"}, {"frequency_cm-1": 131, "symmetry": "B2g", "relative_intensity": null, "raman_active": true, "kinetic_energy": "Nd 91%"}, {"frequency_cm-1": 137, "symmetry": "B3u (∥ a)", "relative_intensity": 0, "raman_active": false, "kinetic_energy": "Nd 71%, O 25%"}, {"frequency_cm-1": 140, "symmetry": "Au", "relative_intensity": null, "raman_active": false, "kinetic_energy": "Ti 85%"}, {"frequency_cm-1": 142, "symmetry": "B3g", "relative_intensity": null, "raman_active": true, "kinetic_energy": "Ti 73%, Nd 24%"}, {"frequency_cm-1": 147, "symmetry": "B2g", "relative_intensity": null, "raman_active": true, "kinetic_energy": "Nd 70%, O 20%"}, {"frequency_cm-1": 151, "symmetry": "B2u (∥ b)", "relative_intensity": 11, "raman_active": false, "kinetic_energy": "Ti 75%, Nd 23%"}, {"frequency_cm-1": 155, "symmetry": "B1g", "relative_intensity": null, "raman_active": true, "kinetic_energy": "Ti 66%, Nd 32%"}, {"frequency_cm-1": 158, "symmetry": "Ag", "relative_intensity": null, "raman_active": true, "kinetic_energy": "O 54%, Nd 32%"}, {"frequency_cm-1": 159, "symmetry": "B2g", "relative_intensity": null, "raman_active": true, "kinetic_energy": "Nd 83%"}, {"frequency_cm-1": 167, "symmetry": "B1u (∥ c)", "relative_intensity": 1, "raman_active": false, "kinetic_energy": "Nd 87%"}, {"frequency_cm-1": 186, "symmetry": "B3u (∥ a)", "relative_intensity": 8, "raman_active": false, "kinetic_energy": "Nd 54%, O 35%"}, {"frequency_cm-1": 188, "symmetry": "B1u (∥ c)", "relative_intensity": 13, "raman_active": false, "kinetic_energy": "O 52%, Nd 40%"}, {"frequency_cm-1": 193, "symmetry": "Ag", "relative_intensity": null, "raman_active": true, "kinetic_energy": "Nd 70%, O 20%"}, {"frequency_cm-1": 208, "symmetry": "B2g", "relative_intensity": null, "raman_active": true, "kinetic_energy": "Nd 54%, O 34%"}, {"frequency_cm-1": 216, "symmetry": "B1u (∥ c)", "relative_intensity": 0, "raman_active": false, "kinetic_energy": "O 49%, Ti 30%, Nd 21%"}, {"frequency_cm-1": 227, "symmetry": "B3u (∥ a)", "relative_intensity": 23, "raman_active": false, "kinetic_energy": "O 45%, Nd 32%, Ti 23%"}, {"frequency_cm-1": 229, "symmetry": "B2g", "relative_intensity": null, "raman_active": true, "kinetic_energy": "O 63%, Ti 22%, Nd 15%"}, {"frequency_cm-1": 230, "symmetry": "Ag", "relative_intensity": null, "raman_active": true, "kinetic_energy": "O 63%, Nd 22%"}, {"frequency_cm-1": 237, "symmetry": "Ag", "relative_intensity": null, "raman_active": true, "kinetic_energy": "O 67%, Nd 20%"}, {"frequency_cm-1": 242, "symmetry": "B1u (∥ c)", "relative_intensity": 11, "raman_active": false, "kinetic_energy": "O 61%, Ti 20%, Nd 19%"}, {"frequency_cm-1": 248, "symmetry": "B2g", "relative_intensity": null, "raman_active": true, "kinetic_energy": "O 67%, Ti 33%"}, {"frequency_cm-1": 254, "symmetry": "Ag", "relative_intensity": null, "raman_active": true, "kinetic_energy": "O 68%, Nd 21%"}, {"frequency_cm-1": 261, "symmetry": "B3u (∥ a)", "relative_intensity": 3, "raman_active": false, "kinetic_energy": "O 71%, Ti 24%"}, {"frequency_cm-1": 270, "symmetry": "B2u (∥ b)", "relative_intensity": 100, "raman_active": false, "kinetic_energy": "O 86%"}, {"frequency_cm-1": 275, "symmetry": "Au", "relative_intensity": null, "raman_active": false, "kinetic_energy": "O 92%"}, {"frequency_cm-1": 276, "symmetry": "B3g", "relative_intensity": null, "raman_active": true, "kinetic_energy": "O 88%"}, {"frequency_cm-1": 279, "symmetry": "B2g", "relative_intensity": null, "raman_active": true, "kinetic_energy": "O 76%, Ti 19%"}, {"frequency_cm-1": 282, "symmetry": "B3u (∥ a)", "relative_intensity": 14, "raman_active": false, "kinetic_energy": "O 95%"}, {"frequency_cm-1": 292, "symmetry": "B1g", "relative_intensity": null, "raman_active": true, "kinetic_energy": "O 95%"}, {"frequency_cm-1": 294, "symmetry": "B2u (∥ b)", "relative_intensity": 49, "raman_active": false, "kinetic_energy": "O 94%"}, {"frequency_cm-1": 306, "symmetry": "B1u (∥ c)", "relative_intensity": 0, "raman_active": false, "kinetic_energy": "O 98%"}, {"frequency_cm-1": 312, "symmetry": "B1u (∥ c)", "relative_intensity": 23, "raman_active": false, "kinetic_energy": "O 88%"}, {"frequency_cm-1": 312, "symmetry": "Au", "relative_intensity": null, "raman_active": false, "kinetic_energy": "O 95%", "motion": "stretches Ti–O"}, {"frequency_cm-1": 322, "symmetry": "B3g", "relative_intensity": null, "raman_active": true, "kinetic_energy": "O 94%"}, {"frequency_cm-1": 325, "symmetry": "B1g", "relative_intensity": null, "raman_active": true, "kinetic_energy": "O 90%"}, {"frequency_cm-1": 329, "symmetry": "Au", "relative_intensity": null, "raman_active": false, "kinetic_energy": "O 92%"}, {"frequency_cm-1": 331, "symmetry": "B3u (∥ a)", "relative_intensity": 0, "raman_active": false, "kinetic_energy": "O 87%"}, {"frequency_cm-1": 334, "symmetry": "B2u (∥ b)", "relative_intensity": 5, "raman_active": false, "kinetic_energy": "O 95%"}, {"frequency_cm-1": 345, "symmetry": "B3g", "relative_intensity": null, "raman_active": true, "kinetic_energy": "O 97%"}, {"frequency_cm-1": 350, "symmetry": "B1g", "relative_intensity": null, "raman_active": true, "kinetic_energy": "O 100%"}, {"frequency_cm-1": 350, "symmetry": "B3u (∥ a)", "relative_intensity": 2, "raman_active": false, "kinetic_energy": "O 83%"}, {"frequency_cm-1": 363, "symmetry": "B2g", "relative_intensity": null, "raman_active": true, "kinetic_energy": "O 92%"}, {"frequency_cm-1": 369, "symmetry": "Ag", "relative_intensity": null, "raman_active": true, "kinetic_energy": "O 97%"}, {"frequency_cm-1": 375, "symmetry": "B2g", "relative_intensity": null, "raman_active": true, "kinetic_energy": "O 91%"}, {"frequency_cm-1": 377, "symmetry": "Ag", "relative_intensity": null, "raman_active": true, "kinetic_energy": "O 99%"}, {"frequency_cm-1": 391, "symmetry": "B3u (∥ a)", "relative_intensity": 14, "raman_active": false, "kinetic_energy": "O 92%"}, {"frequency_cm-1": 393, "symmetry": "B1u (∥ c)", "relative_intensity": 17, "raman_active": false, "kinetic_energy": "O 79%, Ti 19%"}, {"frequency_cm-1": 423, "symmetry": "B1g", "relative_intensity": null, "raman_active": true, "kinetic_energy": "O 99%"}, {"frequency_cm-1": 424, "symmetry": "Au", "relative_intensity": null, "raman_active": false, "kinetic_energy": "O 98%"}, {"frequency_cm-1": 442, "symmetry": "B2g", "relative_intensity": null, "raman_active": true, "kinetic_energy": "O 86%"}, {"frequency_cm-1": 442, "symmetry": "Ag", "relative_intensity": null, "raman_active": true, "kinetic_energy": "O 84%"}, {"frequency_cm-1": 442, "symmetry": "B1u (∥ c)", "relative_intensity": 4, "raman_active": false, "kinetic_energy": "O 92%"}, {"frequency_cm-1": 449, "symmetry": "B2u (∥ b)", "relative_intensity": 5, "raman_active": false, "kinetic_energy": "O 99%"}, {"frequency_cm-1": 449, "symmetry": "B3g", "relative_intensity": null, "raman_active": true, "kinetic_energy": "O 99%"}, {"frequency_cm-1": 452, "symmetry": "Ag", "relative_intensity": null, "raman_active": true, "kinetic_energy": "O 80%, Ti 19%"}, {"frequency_cm-1": 454, "symmetry": "B1u (∥ c)", "relative_intensity": 26, "raman_active": false, "kinetic_energy": "O 69%, Ti 30%"}, {"frequency_cm-1": 456, "symmetry": "B2g", "relative_intensity": null, "raman_active": true, "kinetic_energy": "O 94%"}, {"frequency_cm-1": 473, "symmetry": "B3u (∥ a)", "relative_intensity": 3, "raman_active": false, "kinetic_energy": "O 90%"}, {"frequency_cm-1": 489, "symmetry": "B2g", "relative_intensity": null, "raman_active": true, "kinetic_energy": "O 97%"}, {"frequency_cm-1": 493, "symmetry": "B1u (∥ c)", "relative_intensity": 2, "raman_active": false, "kinetic_energy": "O 97%"}, {"frequency_cm-1": 496, "symmetry": "Ag", "relative_intensity": null, "raman_active": true, "kinetic_energy": "O 93%"}, {"frequency_cm-1": 522, "symmetry": "B3u (∥ a)", "relative_intensity": 0, "raman_active": false, "kinetic_energy": "O 95%"}, {"frequency_cm-1": 544, "symmetry": "B2u (∥ b)", "relative_intensity": 6, "raman_active": false, "kinetic_energy": "O 100%", "motion": "stretches Ti–O"}, {"frequency_cm-1": 545, "symmetry": "B3g", "relative_intensity": null, "raman_active": true, "kinetic_energy": "O 100%", "motion": "stretches Ti–O"}, {"frequency_cm-1": 549, "symmetry": "Ag", "relative_intensity": null, "raman_active": true, "kinetic_energy": "O 69%, Ti 30%", "motion": "stretches Ti–O"}, {"frequency_cm-1": 551, "symmetry": "B1u (∥ c)", "relative_intensity": 63, "raman_active": false, "kinetic_energy": "O 72%, Ti 27%", "motion": "stretches Ti–O"}, {"frequency_cm-1": 551, "symmetry": "B1g", "relative_intensity": null, "raman_active": true, "kinetic_energy": "O 100%", "motion": "stretches Ti–O"}, {"frequency_cm-1": 552, "symmetry": "Au", "relative_intensity": null, "raman_active": false, "kinetic_energy": "O 100%", "motion": "stretches Ti–O"}, {"frequency_cm-1": 605, "symmetry": "B3u (∥ a)", "relative_intensity": 38, "raman_active": false, "kinetic_energy": "O 73%, Ti 26%", "motion": "stretches Ti–O"}, {"frequency_cm-1": 651, "symmetry": "Ag", "relative_intensity": null, "raman_active": true, "kinetic_energy": "O 81%, Ti 18%", "motion": "stretches Ti–O"}, {"frequency_cm-1": 657, "symmetry": "B2g", "relative_intensity": null, "raman_active": true, "kinetic_energy": "O 84%", "motion": "stretches Ti–O"}, {"frequency_cm-1": 678, "symmetry": "B1u (∥ c)", "relative_intensity": 0, "raman_active": false, "kinetic_energy": "O 96%", "motion": "stretches Ti–O"}, {"frequency_cm-1": 690, "symmetry": "B2g", "relative_intensity": null, "raman_active": true, "kinetic_energy": "O 75%, Ti 23%", "motion": "stretches Ti–O"}, {"frequency_cm-1": 702, "symmetry": "B3u (∥ a)", "relative_intensity": 1, "raman_active": false, "kinetic_energy": "O 82%, Ti 16%", "motion": "stretches Ti–O"}, {"frequency_cm-1": 787, "symmetry": "Ag", "relative_intensity": null, "raman_active": true, "kinetic_energy": "O 81%, Ti 18%", "motion": "stretches Ti–O"}, {"frequency_cm-1": 809, "symmetry": "B3u (∥ a)", "relative_intensity": 35, "raman_active": false, "kinetic_energy": "O 77%, Ti 23%", "motion": "stretches Ti–O"}, {"frequency_cm-1": 827, "symmetry": "B2g", "relative_intensity": null, "raman_active": true, "kinetic_energy": "O 77%, Ti 23%", "motion": "stretches Ti–O"}, {"frequency_cm-1": 846, "symmetry": "B1u (∥ c)", "relative_intensity": 3, "raman_active": false, "kinetic_energy": "O 76%, Ti 24%", "motion": "stretches Ti–O"}]}, "ground_state": {"method": "r²SCAN", "program": "our DFT code", "energy_above_hull_meV_per_atom": 0, "magnetic_order_without_4f_moments": "none"}, "notes_on_the_results": {"notes": ["The Born charges, as means over directions and each element's atoms, are 4.06 for Nd, 4.46 for Ti and −2.52 for O. A line's dipole needn't follow from the mean Born charges, since their principal values run from 3.53 to 5.14 for Ti and from −4.09 to −1.01 for O."]}, "run_times": {"this_property": ["Our DFT code, r²SCAN DFPT Γ-point phonons, permittivity and Born charges with their ground state (32 atoms, 20 k-points, 80-point k-mesh for the field's response in a reduced basis): 24 min on 16 vCPUs (Intel Xeon)."]}}